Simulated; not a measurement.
{"formula": "Fr2RbInF6", "space_group": "Fm-3m", "property": "spin–orbit splittings at the band edges", "method": {"name": "r²SCAN with spin–orbit coupling", "program": "dft", "known_error": "In our tests on 11 semiconductors with no atom heavier than tellurium, r²SCAN's split-off energies were typically 5% under the measured ones (in Carrier and Wei, arXiv:cond-mat/0403409), while its gaps are usually too narrow, and its spin splittings have had only one test against measurement (Sakano et al., arXiv:1205.3005)."}, "notes": ["The bands, and so the gap, were made self-consistent with spin–orbit coupling, with no atom moved.", "The crystal has an inversion, which with time reversal keeps every level twofold, so no band's spins are split.", "The remaining notes are on the crystal's structure and ground state.", "Nearly all the compounds of Fr from which the hull is built are copies of like elements' compounds, so a missing competing phase is likelier than usual.", "The gap of a halide in r²SCAN is typically 25 to 35% too narrow, by our tests."], "values": {"r²SCAN_gap_without_the_coupling_eV": 6.13, "r²SCAN_gap_with_the_coupling_eV": 6.11, "valence_top_at": "L", "conduction_bottom_at": "Γ", "valence_spin_splitting_meV": 0, "valence_spin_splitting_coefficient_α_eV_Å": 0, "conduction_spin_splitting_meV": 0, "conduction_spin_splitting_coefficient_α_eV_Å": 0}, "structure": {"cell": {"a": 9.529}, "sites": [["Fr", "8c", 0.25, 0.25, 0.25], ["Rb", "4a", 0, 0, 0], ["In", "4b", 0.5, 0.5, 0.5], ["F", "24e", 0.2815, 0, 0]], "relaxed_in": "r²SCAN", "starting_structure": "a guess, made by putting other elements into another crystal's structure, with its cell estimated from like compounds, by learned potentials and a fit to DFT's volumes"}, "ground_state": {"method": "r²SCAN", "program": "dft", "energy_above_hull_meV_per_atom": 0, "magnetic_order": "none"}, "notes_on_the_results": {"notes": ["Without the coupling, neither edge is a threefold level that lies clear of the other bands, so no split-off energy is given."]}, "run_times": {"this_property": ["r²SCAN+SOC single point with band energies (10 atoms, 4×4×4 k-mesh, with a search for the band edges over many further k-points): 34 s on 16 vCPUs (AMD EPYC)."]}}